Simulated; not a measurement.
{"material": "Pm-3n Nb₃Sn(111) on P-3m1 TiSe₂(0001)", "family": "joints between two conductors", "design": {"substrate": "TiSe2", "film": "Nb3Sn", "fit": 1}, "method": "One abrupt interface between two stoichiometric slabs in vacuum, at 0 K, with the film strained to the substrate. Indices are on the axes of each space group's standard setting. Each crystal was relaxed beforehand in r²SCAN+rVV10 in VASP. The learned potential PET-MAD ranked its faces and endings, and with D3 chose the arrangement, and but for magnetic metals and some other magnets set the film's thinning and inner displacements and each slab's far face, which DFT holds as they are. r²SCAN+rVV10 in our DFT code (PAW, 480 eV, dipole correction) relaxed up to 6 Å on each side of the interface, and the same atoms of each slab alone, for up to three pairs of endings. The values are those of the pair with the highest work of separation less the cost of its two cuts, which is the potential's less what the bare slabs gain in DFT.", "check_against_measurements": {"summary": "The works were compared with published values for 30 pairs. The 6 pairs of solid elements, whose values rest on estimated surface energies, were 0.27 J/m² off (root mean square), but the 24 of a metal on a carbide, nitride or boride, mostly measured as liquid drops and then raised by 28% (the median by which the solid metals' calculated surface energies exceed their liquids' measured surface tensions), were 1.3 J/m² too high on average, and their differences hardly beat predicting none (1.15 against 1.26 J/m²). The work functions of 41 faces, nearly all of elements, were 0.31 eV off, and 0.11 eV too low on average. Works between other compounds, and the distance, are unchecked. About a fifth of the library was added after this comparison: most of its magnets, ordered alloys and semimetals, every crystal of over 24 atoms, and those with Pr, Nd or a noble gas.", "properties": {"work of separation": {"bar": "missed, with an error in a change of 1.18 J/m², against a bar of 0.45 and 1.44 for predicting no change", "least_change_taken_as_resolved": "1.45 J/m²"}, "contact potential": {"bar": "missed, with an error in a change of 0.41 eV, against a bar of 0.30 and 0.82 for predicting no change", "least_change_taken_as_resolved": "0.45 eV"}}}, "warnings": ["Nothing tests how far the two crystals would react in time, or whether this interface could be grown. Other faces, endings or oxygen contents can give very different values."], "caution": "Some of these results are doubtful; see the notes after them.", "substrate": {"formula": "TiSe2", "space_group": "P-3m1", "lattice_lengths_A": [3.546, 3.546, 6.074], "face": "(0001)", "cells_in_the_ending": 1, "outer_planes_before_relaxing": "Se, Ti at 1.5 Å", "on_the_relaxed_bare_face": "each element's outermost atom lies at a depth of 0.0 Å for Se and 1.5 Å for Ti", "bare_work_function_eV": 5.51}, "film": {"formula": "Nb3Sn", "space_group": "Pm-3n", "lattice_lengths_A": [5.291, 5.291, 5.291], "face": "(111)", "cells_in_the_ending": 1, "outer_planes_before_relaxing": "Nb₃, Sn at 0.8 Å, Nb₃ at 1.5 Å, Sn at 2.3 Å", "on_the_relaxed_bare_face": "each element's outermost atom lies at a depth of 0.0 Å for Nb and 0.5 Å for Sn", "note": "The lattice lengths are the unstrained crystal's, and the bare levels the strained film's.", "bare_work_function_eV": 3.73}, "fit": "3 cells of Nb₃Sn(111) on 13 of TiSe₂(0001), with [2-1-1] along [7-5-20], in 141.6 Å² and 174 atoms; the film is strained by −1.4% and −1.4% in the plane and +1.5% along its normal", "values": {"work_of_separation_J_per_m2": 1.85, "shortest_distance_across_A": 2.51, "contact_potential_eV": -1.79}, "standard_errors": {}, "definitions": {"work_of_separation_J_per_m2": "The energy to part the interface into two relaxed slabs, with the film still strained.", "shortest_distance_across_A": "The shortest distance between an atom of the substrate and one of the film.", "contact_potential_eV": "The film's work function less the substrate's, on the bare faces that join."}, "search": ["the learned potential PET-MAD, with D3's dispersion, relaxed 64 placings of 2 pairs of endings, and has a work of separation of 2.00 J/m² for this one", "TiSe₂ ends, before relaxing and in one cell of its face, in Se, Ti at 1.5 Å", "Nb₃Sn ends, before relaxing and in one cell of its face, in Nb₃, Sn at 0.8 Å, Nb₃ at 1.5 Å, Sn at 2.3 Å"], "other_endings": ["in the same DFT with Nb₃Sn ending in Sn, Nb₃ at 0.8 Å, Sn at 1.5 Å, Nb₃ at 2.3 Å, which ranks 0.54 J/m² behind: contact potential −1.36 eV and work of separation 1.34 J/m², with a bare work function of 4.15 eV for Nb₃Sn and Sn–Se nearest across (its joined cell's furthest atom, of Se, moved 0.66 Å)"], "bonding": "shortest distance across 2.51 Å (Nb–Se, the film's atom first); contacts within 1.17 times their covalent radii and 0.7 Å of both atoms' shortest: Nb–Se 17.0 per nm² at 2.51–2.97 Å", "structure": {"cell_A": [[-3.546, 12.284, 0.0], [-8.865, -9.213, 0.0], [0.0, 0.0, 35.84]], "symbols": "Se Ti Se Se Ti Se Se Ti Se Se Ti Se Se Ti Se Se Ti Se Se Ti Se Se Ti Se Se Ti Se Se Ti Se Se Ti Se Se Ti Se Se Ti Se Se Ti Se Se Ti Se Se Ti Se Se Ti Se Se Ti Se Se Ti Se Se Ti Se Se Ti Se Se Ti Se Se Ti Se Se Ti Se Se Ti Se Se Ti Se Sn Nb Nb Nb Sn Nb Nb Nb Sn Nb Nb Nb Sn Nb Nb Nb Sn Nb Nb Nb Sn Nb Nb Nb Sn Nb Nb Nb Sn Nb Nb Nb Sn Nb Nb Nb Sn Nb Nb Nb Sn Nb Nb Nb Sn Nb Nb Nb Sn Nb Nb Nb Sn Nb Nb Nb Sn Nb Nb Nb Sn Nb Nb Nb Sn Nb Nb Nb Sn Nb Nb Nb Sn Nb Nb Nb Sn Nb Nb Nb Sn Nb Nb Nb Sn Nb Nb Nb Sn Nb Nb Nb Sn Nb Nb Nb", "substrate_atoms": 78, "positions_from_the_learned_potential_A": [[-5.32, -5.12, 6.72], [-7.1, -6.15, 8.24], [-7.1, -4.09, 9.76], [-5.33, -5.09, 12.75], [-7.11, -6.29, 14.2], [-7.1, -4.1, 15.67], [-7.09, -2.05, 6.72], [-8.87, -3.08, 8.24], [-8.87, -1.02, 9.76], [-7.12, -2.06, 12.76], [-8.98, -2.98, 14.2], [-8.97, -1.01, 15.88], [-8.87, 1.02, 6.72], [-10.65, -0.01, 8.24], [-10.64, 2.05, 9.76], [-8.79, 1.09, 12.67], [-10.57, -0.03, 14.0], [-10.7, 2.07, 15.47], [-3.55, -2.05, 6.72], [-5.33, -3.08, 8.24], [-5.32, -1.02, 9.76], [-3.61, -1.98, 12.6], [-5.2, -3.01, 14.2], [-5.46, -1.05, 15.89], [-5.32, 1.02, 6.72], [-7.1, -0.01, 8.24], [-7.1, 2.05, 9.76], [-5.42, 1.16, 12.96], [-7.19, -0.07, 14.24], [-7.43, 1.97, 16.05], [-7.09, 4.09, 6.72], [-8.87, 3.06, 8.24], [-8.87, 5.12, 9.76], [-6.92, 4.1, 12.96], [-8.83, 3.18, 14.17], [-8.82, 5.24, 15.88], [-1.78, 1.02, 6.72], [-3.55, -0.01, 8.24], [-3.55, 2.05, 9.76], [-1.88, 1.05, 12.67], [-3.68, -0.02, 14.19], [-3.32, 1.8, 16.05], [-3.55, 4.09, 6.72], [-5.33, 3.06, 8.24], [-5.32, 5.12, 9.76], [-3.63, 3.94, 12.96], [-5.32, 3.06, 14.8], [-5.23, 5.43, 16.05], [-5.32, 7.17, 6.72], [-7.1, 6.13, 8.24], [-7.1, 8.19, 9.76], [-5.3, 7.06, 12.67], [-7.13, 6.27, 14.21], [-7.04, 8.27, 15.86], [-10.64, 4.09, 6.72], [-3.55, 12.27, 8.24], [-8.87, -7.16, 9.76], [-10.56, 4.11, 12.6], [-8.88, -9.14, 13.98], [-8.83, -7.26, 15.86], [-8.87, -5.12, 6.72], [-1.78, 3.06, 8.24], [-1.78, 5.12, 9.76], [-8.84, -5.13, 12.76], [-1.65, 3.02, 14.21], [-1.7, 5.01, 15.88], [-10.64, -2.05, 6.72], [-3.55, 6.13, 8.24], [-3.55, 8.19, 9.76], [-10.67, -2.13, 12.6], [-3.47, 6.05, 14.18], [-3.52, 8.22, 15.46], [-3.55, 10.24, 6.72], [-5.33, 9.2, 8.24], [-1.78, -1.02, 9.76], [-3.55, 10.23, 12.57], [-5.39, 9.17, 13.98], [-1.77, -1.08, 15.47], [-7.11, -4.11, 29.12], [-8.14, 6.61, 28.2], [-8.77, -8.31, 28.21], [-9.72, -5.49, 28.21], [-9.47, 4.08, 27.59], [-5.31, -3.67, 26.83], [-8.38, -2.77, 26.83], [-7.63, -5.89, 26.82], [-1.19, 2.04, 25.9], [-11.22, 3.56, 25.28], [-8.14, 2.83, 25.28], [-9.04, 5.86, 25.28], [-7.1, -4.11, 24.48], [-8.3, -6.67, 23.7], [-9.6, 1.25, 23.7], [-8.72, -1.79, 23.7], [-9.47, 4.08, 22.92], [-8.86, -4.63, 22.13], [-5.77, -5.37, 22.14], [-6.67, -2.33, 22.14], [-1.21, 2.07, 21.38], [-7.67, 4.59, 20.58], [-7.29, -6.91, 20.62], [-9.87, 2.24, 20.7], [-7.1, -4.11, 19.83], [-8.28, 6.66, 18.97], [-8.77, -8.46, 19.09], [-9.59, -5.41, 18.97], [-9.52, 3.99, 18.53], [-5.46, -3.31, 17.53], [-8.6, -3.08, 17.53], [-7.24, -5.91, 17.53], [-5.34, 3.06, 29.12], [-2.83, 1.49, 28.2], [-6.99, -1.15, 28.21], [-7.95, 1.68, 28.21], [-4.15, -1.04, 27.59], [-3.54, 3.49, 26.83], [-6.6, 4.4, 26.83], [-5.85, 1.28, 26.82], [-8.28, -0.01, 25.9], [-5.9, -1.56, 25.28], [-2.82, -2.29, 25.28], [-3.73, 0.74, 25.28], [-5.33, 3.06, 24.48], [-6.53, 0.49, 23.7], [-4.28, -3.86, 23.7], [-6.95, 5.38, 23.7], [-4.15, -1.04, 22.92], [-7.07, 2.54, 22.12], [-4.02, 1.81, 22.12], [-4.9, 4.82, 22.13], [-8.24, -0.02, 21.38], [-2.35, -0.47, 20.71], [-5.48, 0.27, 20.57], [-4.58, -2.86, 20.61], [-5.33, 3.06, 19.78], [-2.92, 1.64, 18.93], [-6.98, -1.29, 18.97], [-7.76, 1.68, 18.92], [-4.03, -1.02, 18.53], [-3.66, 3.88, 17.47], [-6.88, 4.1, 17.48], [-5.45, 1.21, 17.47], [-3.56, 10.22, 29.12], [-9.92, -0.56, 28.2], [-5.22, 6.02, 28.21], [-6.17, 8.84, 28.21], [-2.37, 6.13, 27.59], [-10.63, 1.45, 26.83], [-1.29, -0.72, 26.83], [-4.08, 8.45, 26.82], [-6.51, 7.16, 25.9], [-4.13, 5.61, 25.28], [-9.91, -4.34, 25.28], [-10.82, -1.31, 25.28], [-3.56, 10.22, 24.48], [-4.76, 7.66, 23.7], [-2.51, 3.3, 23.7], [-1.63, 0.26, 23.7], [-2.37, 6.13, 22.92], [-5.38, 9.67, 22.24], [-11.03, -0.29, 22.24], [-11.99, 2.87, 22.24], [-6.53, 7.11, 21.38], [-9.44, -2.55, 20.62], [-3.77, 7.4, 20.71], [-2.83, 4.32, 20.58], [-3.55, 10.22, 20.19], [-10.04, -0.5, 19.08], [-5.31, 5.86, 18.92], [-6.05, 8.91, 19.08], [-2.43, 6.22, 18.53], [-10.87, 1.58, 17.91], [-1.27, -1.01, 17.92], [-3.83, 8.6, 17.91]], "relaxed_positions_A": [[-5.32, -5.12, 6.72], [-7.1, -6.15, 8.24], [-7.1, -4.09, 9.76], [-5.34, -5.09, 12.74], [-7.13, -6.23, 14.24], [-7.1, -4.1, 15.76], [-7.09, -2.05, 6.72], [-8.87, -3.08, 8.24], [-8.87, -1.02, 9.76], [-7.13, -2.08, 12.74], [-8.94, -3.03, 14.24], [-8.95, -1.03, 15.87], [-8.87, 1.02, 6.72], [-10.65, -0.01, 8.24], [-10.64, 2.05, 9.76], [-8.81, 1.08, 12.73], [-10.6, -0.04, 14.03], [-10.68, 2.05, 15.53], [-3.55, -2.05, 6.72], [-5.33, -3.08, 8.24], [-5.32, -1.02, 9.76], [-3.63, -1.98, 12.65], [-5.25, -3.05, 14.24], [-5.45, -1.04, 15.91], [-5.32, 1.02, 6.72], [-7.1, -0.01, 8.24], [-7.1, 2.05, 9.76], [-5.42, 1.16, 13.0], [-7.2, -0.13, 14.24], [-7.39, 2.0, 16.12], [-7.09, 4.09, 6.72], [-8.87, 3.06, 8.24], [-8.87, 5.12, 9.76], [-6.94, 4.1, 13.0], [-8.84, 3.21, 14.21], [-8.82, 5.23, 15.91], [-1.78, 1.02, 6.72], [-3.55, -0.01, 8.24], [-3.55, 2.05, 9.76], [-1.87, 1.04, 12.72], [-3.68, -0.03, 14.22], [-3.36, 1.81, 16.12], [-3.55, 4.09, 6.72], [-5.33, 3.06, 8.24], [-5.32, 5.12, 9.76], [-3.63, 3.94, 12.99], [-5.32, 3.07, 14.84], [-5.23, 5.39, 16.12], [-5.32, 7.17, 6.72], [-7.1, 6.13, 8.24], [-7.1, 8.19, 9.76], [-5.3, 7.07, 12.73], [-7.16, 6.29, 14.24], [-7.06, 8.25, 15.86], [-10.64, 4.09, 6.72], [-3.55, 12.27, 8.24], [-8.87, -7.16, 9.76], [-10.56, 4.12, 12.65], [-8.87, -9.14, 14.05], [-8.84, -7.24, 15.87], [-8.87, -5.12, 6.72], [-1.78, 3.06, 8.24], [-1.78, 5.12, 9.76], [-8.85, -5.14, 12.74], [-1.64, 3.03, 14.25], [-1.7, 5.01, 15.92], [-10.64, -2.05, 6.72], [-3.55, 6.13, 8.24], [-3.55, 8.19, 9.76], [-10.68, -2.15, 12.65], [-3.47, 6.02, 14.23], [-3.53, 8.21, 15.54], [-3.55, 10.24, 6.72], [-5.33, 9.2, 8.24], [-1.78, -1.02, 9.76], [-3.56, 10.23, 12.59], [-5.38, 9.18, 14.03], [-1.77, -1.07, 15.53], [-7.1, -4.1, 29.26], [-8.14, 6.61, 28.34], [-8.76, -8.31, 28.35], [-9.71, -5.48, 28.35], [-9.46, 4.09, 27.73], [-5.3, -3.67, 26.96], [-8.37, -2.76, 26.96], [-7.62, -5.88, 26.96], [-1.19, 2.04, 26.04], [-11.21, 3.57, 25.42], [-8.13, 2.84, 25.42], [-9.04, 5.87, 25.42], [-7.1, -4.1, 24.62], [-8.3, -6.67, 23.84], [-9.59, 1.26, 23.84], [-8.72, -1.78, 23.84], [-9.46, 4.09, 23.06], [-8.87, -4.61, 22.28], [-5.77, -5.38, 22.28], [-6.65, -2.31, 22.28], [-1.21, 2.07, 21.52], [-7.65, 4.61, 20.72], [-7.29, -6.88, 20.76], [-9.87, 2.25, 20.83], [-7.1, -4.1, 19.97], [-8.29, 6.7, 19.12], [-8.76, -8.5, 19.27], [-9.57, -5.4, 19.12], [-9.52, 4.03, 18.66], [-5.48, -3.33, 17.65], [-8.57, -3.08, 17.65], [-7.24, -5.89, 17.65], [-5.33, 3.06, 29.26], [-2.82, 1.49, 28.34], [-6.99, -1.14, 28.35], [-7.94, 1.68, 28.35], [-4.14, -1.03, 27.73], [-3.53, 3.5, 26.96], [-6.6, 4.41, 26.96], [-5.85, 1.29, 26.96], [-8.28, -0.0, 26.04], [-5.9, -1.55, 25.42], [-2.81, -2.28, 25.42], [-3.72, 0.75, 25.42], [-5.32, 3.06, 24.62], [-6.52, 0.5, 23.84], [-4.27, -3.86, 23.84], [-6.95, 5.38, 23.84], [-4.14, -1.03, 23.06], [-7.08, 2.55, 22.25], [-4.01, 1.8, 22.26], [-4.89, 4.84, 22.25], [-8.25, -0.0, 21.52], [-2.35, -0.45, 20.83], [-5.5, 0.28, 20.71], [-4.6, -2.87, 20.76], [-5.33, 3.07, 19.91], [-2.92, 1.61, 19.04], [-6.99, -1.31, 19.13], [-7.79, 1.71, 19.05], [-4.06, -1.05, 18.65], [-3.65, 3.88, 17.62], [-6.87, 4.11, 17.63], [-5.46, 1.2, 17.63], [-3.56, 10.23, 29.26], [-9.91, -0.55, 28.34], [-5.21, 6.02, 28.35], [-6.17, 8.85, 28.35], [-2.37, 6.14, 27.73], [-10.62, 1.45, 26.96], [-1.28, -0.71, 26.96], [-4.07, 8.45, 26.96], [-6.51, 7.16, 26.04], [-4.12, 5.61, 25.42], [-9.9, -4.33, 25.42], [-10.81, -1.3, 25.42], [-3.55, 10.23, 24.62], [-4.75, 7.67, 23.84], [-2.5, 3.31, 23.84], [-1.63, 0.26, 23.84], [-2.37, 6.14, 23.06], [-5.39, 9.69, 22.36], [-11.03, -0.3, 22.37], [-11.97, 2.88, 22.36], [-6.53, 7.13, 21.52], [-9.42, -2.55, 20.75], [-3.77, 7.4, 20.83], [-2.82, 4.31, 20.71], [-3.55, 10.23, 20.29], [-10.08, -0.47, 19.27], [-5.27, 5.88, 19.05], [-6.01, 8.94, 19.27], [-2.4, 6.21, 18.66], [-10.87, 1.62, 18.0], [-1.3, -1.01, 18.0], [-3.81, 8.58, 18.01]], "largest_force_eV_per_A": 0.044}, "notes_on_the_results": {"warnings": ["TiSe₂ has few states at its Fermi level, which its faces, strain or doping can therefore move, and it's calculated without spin–orbit coupling."]}, "run_times": ["structure search with the learned potential PET-MAD and D3 (174 atoms): 400 s on 16 vCPUs (AMD EPYC).", "r²SCAN+rVV10 relaxation of a slab in our DFT code, 5 runs (78 to 174 atoms): 101 to 2,018 s each on 16 vCPUs (Intel Xeon).", "r²SCAN+rVV10 single point of a slab in our DFT code, 2 runs (174 atoms): 310 to 420 s each on 60 vCPUs (Intel Xeon).", "r²SCAN+rVV10 single point of a slab in our DFT code, 3 runs (78 to 96 atoms): 88 to 418 s each on 16 vCPUs (AMD EPYC, Intel Xeon)."]}